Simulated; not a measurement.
{"title": "HCl breaking the Ge–Ge back bond of (*Ge)₃GeH, on Ge(111), with one H on each top Ge atom", "sort": "cleavage of a back bond", "process": "chemical etching, by neutral molecules or atoms in a vacuum, with no ions, light or solvent", "equation": "(*Ge)₃GeH + HCl(g) → (*Ge)₂GeHCl + *GeH", "notation": "A star marks an atom that is bound to the rest of the solid, a dot a dangling bond, and (g) one molecule or atom in the gas.", "surface": "Ge(111), with one H on each top Ge atom.", "molecules": ["HCl, hydrogen chloride"], "series": [{"series": "A molecule breaks one of a surface atom's bonds (the proton's relay: none; the surface: Ge(111), with one H on each top Ge atom; the site: 1; the bond: to *Ge (a back bond); the atom's end groups: H; the atom's bonds to the solid: 3)", "what_changes": "the etchant", "here": "HCl"}, {"series": "A molecule breaks one of a surface atom's bonds (the etchant: HCl; the proton's relay: none; the surface: Ge(111), with one H on each top Ge atom; the site: 1; the bond: to *Ge (a back bond); the atom's bonds to the solid: 3)", "what_changes": "the atom's end groups", "here": "H"}, {"series": "A molecule breaks one of a surface atom's bonds (the etchant: HCl; the proton's relay: none; the atom's end groups: H; the atom's bonds to the solid: 3; the kind of bond: one to the solid)", "what_changes": "the surface and its site, and where an atom has unlike bonds the one that breaks", "here": "Ge(111), with one H on each top Ge atom; site 1; (*Ge)₃GeH; bond to *Ge (a back bond)"}], "method": {"slab": "The slab was cut from the bulk crystal, with 3 bilayers and an H-capped back. The lowest bilayer and its H are held. For this record DFT relaxed all but the 27 held atoms of the slab's 72 (Ge₅₄H₁₈), in a periodic cell of 12.00 by 12.00 Å at 120° (1.25 nm²) that is 25 Å high. The cell's sides and the held atoms' places were set beforehand, with our DFT code, another plane-wave PAW code.", "dft": "Plane-wave PAW DFT in VASP 6.6.1, with a cutoff of 500 eV, a 2×2 mesh of k-points shifted from Γ by 0.5 and 0.5 of a step, Gaussian smearing of 0.01 eV and a dipole correction. Each gas is one molecule in a box, at the same cutoff. The PAW datasets are VASP's Cl_h, Ge_GW, Ge_d and H_GW, whose projectors are applied in real space on slabs. Of an element's two, the one with the d shell as valence is for its atoms in the bonds that the search named, those that leave, those bound to N, O or F before the step, and a gas's. Structures were converged on r²SCAN+rVV10's own forces, to 0.03 eV/Å unless a doubt says otherwise, by our optimiser, in which a learned potential only chooses the next point. Each energy is then a single point from a fresh start, with its total moment held at a whole number. Where a closed shell on a slab had orbitals that polarise easily, or a narrow gap, a start with opposed moments was tried too, and a triplet if that won, if the gap was narrow or, in r²SCAN+rVV10, if one atom had filled and empty levels close together. A molecule with a small gap was tried at other total moments. Other methods began from r²SCAN+rVV10's moments, and on a slab kept an open shell's total. The lowest state is given, and that search can miss a lower one. The values in HSE06-D3(BJ), rev-vdW-DF2 and RPBE are such single points on r²SCAN+rVV10's structures, and not those methods' own minima or saddles. RPBE has no dispersion term, so can put a state that dispersion binds, as it does a large adsorbed molecule, far too high. Short launches in RPBE start each run, seed its spins, and print the charges of r²SCAN+rVV10's orbitals, which they then hold still. Their energies and forces, of which VASP can warn, aren't used. HSE06's exact exchange is on VASP's coarser grid (PRECFOCK = Fast), which by an estimate puts about 1% of such cases off by 0.02 to 0.05 eV, or over 10% of a small value.", "search": "Paths were searched with the potential PET-MAD (PET-MAD-S 1.6, learned from r²SCAN without spin), with D3(BJ) added. From 3 choices of reacting atoms it relaxed 100 poses with the bonds half made, tried to climb from 6 of them to saddles, and drove the bonds from 10 other starts, and found 14 paths, repeats included. 3 of the lowest paths were then tried in DFT. The record gives one that runs downhill from the gas if there is one, and otherwise the lowest, preferring those without side reactions. Each saddle has a negative curvature in DFT, and was followed down on both sides. A lower path, or another reaction altogether, may exist. Any barrier between the gas and the path's start wasn't searched for in DFT. Beside those counts, a second search from 26 new starts, with another learned potential, offered DFT two further paths. The lowest product was also sought by a second search, from new starts.", "clusters": "A value “on a cluster” is the slab's in HSE06-D3(BJ), plus the named method's less HSE06-D3(BJ)'s on H17ClGe7, which is cut from each structure around the reacting atoms, with H on its 13 cut bonds. A gas is its own cluster. Those runs are PySCF's, all-electron and scalar-relativistic (X2C), with density fitting and no counterpoise correction. The functionals are in x2c-TZVPPall with added diffuse functions, and the VV10 and rVV10 terms are evaluated on densities that were converged without them. Whatever the cluster leaves out, such as most of a molecule's binding by dispersion, stays the hybrid's. As a test of the cut, the change from r²SCAN+rVV10 to HSE06-D3(BJ) in the barrier differs by 0.02 eV between cluster and slab, or 1% of that value. In six steps of deposition, ωB97M-V's values on a cluster lay a mean 0.07 eV (6%) from its values on the whole slab in our DFT code, mostly binding more, and 0.19 eV (25%) for one adsorption.", "zero_point_terms": "They are harmonic, from the vibrations of 12 atoms at and around the reacting bonds, with all the others held. DFT's are from central differences of 0.03 Å, which soften the turning of an X–H, so that a free H₂'s or HF's reads up to about 200i cm⁻¹. "}, "known_errors": ["Where 17 saddles from the same search were set against experiments, mostly for small molecules on silicon and metals, r²SCAN+rVV10's energy from the gas was off by 0.38 eV on average (70% of their mean size), and too low in 16. Against seven measured activation energies of eliminations from silanes, halodisilanes and germanes in the gas, r²SCAN+rVV10 with zero-point terms was off by 0.18 eV on average (8%), and missed our mark on the changes between like reactions (0.28 eV off, or about 100% of their mean size). On those molecules ωB97M-V (7%) and CCSD(T) (5%) met our marks. The highest step of one atom's removal didn't predict the measured activation energies of eight whole etches of Si and SiO₂, and missed our mark. Three of those, all by halogens or their atoms, had a stage for which no path to a stable product was found, and the other five were off by 0.8 eV on average (about 80%). These checks, and any counts of repeated searches, are from calculations in our DFT code, another code. The quickest 26 of 28 steps that were searched afresh in both codes had the same sort of outcome, though in one a search found only a part of the path. Their r²SCAN+rVV10 barriers and other energies differed by a mean 0.018 eV (under 2%), and by at most 0.05 eV but for two reaction energies (0.13 and 0.28 eV), whose searches probably found different products. The other 2 weren't compared.", "In a random 44 steps with a whole barrier, a harder search from another seed moved that by a mean 0.04 eV (3%), and lowered no highest saddle by over 0.05 eV, but in two it found only a barrier 0.3 or 0.5 eV (5 or 48%) higher. Of eight with a partial or stray path, it lowered one by 1.05 eV (75% of those barriers' mean). Of 11 with no barrier, it gave a saddle in one. ", "Energies are electronic ones, extrapolated to no smearing, with no zero-point, thermal or entropy terms and no spin–orbit coupling. They hold for this slab and coverage, and the slab's size wasn't varied for this case."], "reacting_bonds": {"mechanism_searched": "The reacting Ge atom gains Cl, and the Ge atom from which it parts gains H.", "site_and_mechanism": "directly", "bonds_to_form": ["Ge46–Cl73", "Ge40–H74"], "bonds_to_break": ["Cl73–H74", "Ge46–Ge40"]}, "outcome": "One saddle was found on the path.", "values": [{"quantity": "barrier", "definition": "The energy of the saddle less that of the path's start.", "eV": {"r²SCAN+rVV10": 1.76, "HSE06-D3(BJ)": 1.9, "rev-vdW-DF2": 1.63, "RPBE": 1.99, "ωB97M-V on a cluster": 1.99}, "agreement": "The slab's 3 methods with dispersion span 0.27 eV, or 15% of r²SCAN+rVV10's value.", "zero_point_term_to_add_eV": {"r²SCAN+rVV10": -0.05}}, {"quantity": "saddle's energy from the gas", "definition": "The energy of the saddle less that of the reactants apart. It's negative where the saddle lies below the gas's level.", "eV": {"r²SCAN+rVV10": 1.62, "HSE06-D3(BJ)": 1.72, "rev-vdW-DF2": 1.48, "RPBE": 2.03, "ωB97M-V on a cluster": 1.85}, "agreement": "The slab's 3 methods with dispersion agree on the sign, and span 0.24 eV, or 15% of r²SCAN+rVV10's value. RPBE, without dispersion, has the same sign as r²SCAN+rVV10.", "zero_point_term_to_add_eV": {"r²SCAN+rVV10": -0.03}}, {"quantity": "reverse barrier", "definition": "The energy of the saddle less that of the path's end.", "eV": {"r²SCAN+rVV10": 1.27, "HSE06-D3(BJ)": 1.35, "rev-vdW-DF2": 1.13, "RPBE": 1.18, "ωB97M-V on a cluster": 1.52}, "agreement": "The slab's 3 methods with dispersion span 0.22 eV, or 17% of r²SCAN+rVV10's value.", "zero_point_term_to_add_eV": {"r²SCAN+rVV10": -0.09}}, {"quantity": "largest rise", "definition": "Each method's own largest rise from one state to a later one, between the reactants and the products, among the states that it calculated. In r²SCAN+rVV10 it's from the path's start to the saddle.", "eV": {"r²SCAN+rVV10": 1.76, "HSE06-D3(BJ)": 1.9, "rev-vdW-DF2": 1.63, "RPBE": 2.03, "ωB97M-V on a cluster": 1.99}, "agreement": "The slab's 3 methods with dispersion span 0.27 eV, or 15% of r²SCAN+rVV10's value.", "zero_point_term_to_add_eV": {"r²SCAN+rVV10": -0.05}}, {"quantity": "adsorption energy", "definition": "The energy of the path's start less that of the reactants apart. It's negative where the gas binds, before it reacts. Only places near the reacting sites were searched.", "eV": {"r²SCAN+rVV10": -0.14, "HSE06-D3(BJ)": -0.18, "rev-vdW-DF2": -0.15, "RPBE": 0.03, "ωB97M-V on a cluster": -0.13}, "agreement": "The slab's 3 methods with dispersion agree on the sign, and span 0.04 eV, or 29% of r²SCAN+rVV10's value.", "zero_point_term_to_add_eV": {"r²SCAN+rVV10": 0.02}}, {"quantity": "reaction energy"}], "rate_constants": {"about": "log₁₀ of rates in s⁻¹ over one saddle at one site, by harmonic transition-state theory. Each takes its method's energies, and r²SCAN+rVV10's quantum vibrations of the atoms that the zero-point terms cover, with those under 50 cm⁻¹ raised to that. The spread is that of the methods with dispersion. It isn't the whole error, since tunnelling, other paths, anharmonic motion and the other atoms' entropy are left out. None is given where a barrier is too low for the theory, or from a molecule that the method binds by under 3kT. They haven't been checked against measurements, and aren't rates of growth or etching.", "tables": [{"of": "From the gas over the saddle. It's for a free site and an ideal gas at 1 Torr, and holds while adsorbed molecules mostly desorb again. None is given where they would mostly fill the site.", "rates": [{"celsius": 25, "log10_per_second": {"r²SCAN+rVV10": -23.9, "HSE06-D3(BJ)": -25.5, "rev-vdW-DF2": -21.5, "RPBE": -30.7, "ωB97M-V on a cluster": -27.8}, "spread_in_decades": 6.3}, {"celsius": 250, "log10_per_second": {"r²SCAN+rVV10": -12.3, "HSE06-D3(BJ)": -13.2, "rev-vdW-DF2": -10.9, "RPBE": -16.1, "ωB97M-V on a cluster": -14.5}, "spread_in_decades": 3.6}, {"celsius": 600, "log10_per_second": {"r²SCAN+rVV10": -5.9, "HSE06-D3(BJ)": -6.5, "rev-vdW-DF2": -5.1, "RPBE": -8.2, "ωB97M-V on a cluster": -7.3}, "spread_in_decades": 2.2}]}, {"of": "From the path's start over the saddle. The molecule can desorb instead, so this doesn't rank gases by how readily they react.", "rates": [{"celsius": 25, "log10_per_second": {"r²SCAN+rVV10": -17.1, "HSE06-D3(BJ)": -19.6, "rev-vdW-DF2": -14.9, "RPBE": null, "ωB97M-V on a cluster": -21.0}, "spread_in_decades": 6.1}, {"celsius": 250, "log10_per_second": {"r²SCAN+rVV10": null, "HSE06-D3(BJ)": -6.2, "rev-vdW-DF2": null, "RPBE": null, "ωB97M-V on a cluster": null}}]}, {"of": "Backwards from the path's end over the saddle.", "rates": [{"celsius": 25, "log10_per_second": {"r²SCAN+rVV10": -7.4, "HSE06-D3(BJ)": -8.7, "rev-vdW-DF2": -4.9, "RPBE": -5.8, "ωB97M-V on a cluster": -11.5}, "spread_in_decades": 6.6}, {"celsius": 250, "log10_per_second": {"r²SCAN+rVV10": 1.4, "HSE06-D3(BJ)": 0.7, "rev-vdW-DF2": 2.9, "RPBE": 2.4, "ωB97M-V on a cluster": -0.9}, "spread_in_decades": 3.8}, {"celsius": 600, "log10_per_second": {"r²SCAN+rVV10": 6.2, "HSE06-D3(BJ)": 5.7, "rev-vdW-DF2": 7.0, "RPBE": 6.7, "ωB97M-V on a cluster": 4.8}, "spread_in_decades": 2.2}]}]}, "notes": ["A separate search over sites and conformers found no product of this equation alone that lies more than 0.05 eV below this path's."], "states": {"about": "All of these are r²SCAN+rVV10's, unless a key names another method. An atom's number is its place in the cell, and a bonded neighbour is any atom within about 1.3 times the sum of the covalent radii, which at a saddle can be a mere contact. Energies count from the surface before the step, with any arriving gas far away. An imaginary wavenumber is from DFT's curvature along a direction that the optimiser's model gave, so its size is roughly a lower limit. Stiff vibrations are the harmonic ones above 1300 cm⁻¹, of the atoms around the reacting bonds alone. A slab's gap and edges are those of the whole thin slab at its k-points, surface states and underside included, so they aren't the material's own. Those points omit Γ, so they can overstate even the slab's gap, and serve only to compare states. Where a molecule has no bound empty level, its LUMO is a state of its box. The dipole is the whole cell's, and is positive where its positive end is on top. Bader's charges are left out where their basins were doubtful, and on a slab with covalent bonds between like atoms, where their signs can mislead. Hirshfeld's are on another scale, and are usually several times smaller. ", "in_order": [{"state": "the surface before the step", "is": "a minimum", "lengths_Å": {"Ge46–Ge40": 2.44}, "stiff_vibrations_per_cm": [2039, 2061, 2065], "bonded_neighbours_Å": {"Ge40": "Ge46 2.44, Ge50 2.44, Ge49 2.44, Ge31 2.44", "Ge46": "H64 1.54, Ge40 2.44, Ge39 2.44, Ge37 2.44"}, "hirshfeld_charges_e": {"Ge40": 0.0, "Ge46": 0.06}, "gap_eV": {"r²SCAN+rVV10": 1.49, "HSE06-D3(BJ)": 1.82}, "band_edges_from_the_vacuum_eV": {"r²SCAN+rVV10": {"highest_filled": -4.69, "lowest_empty": -3.21}, "HSE06-D3(BJ)": {"highest_filled": -4.86, "lowest_empty": -3.04}}, "dipole_e_Å": 0.0}, {"state": "the arriving gas", "is": "a molecule of HCl", "lengths_Å": {"Cl73–H74": 1.28}, "stiff_vibrations_per_cm": [2979], "bonded_neighbours_Å": {"Cl73": "H74 1.28", "H74": "Cl73 1.28"}, "hirshfeld_charges_e": {"Cl73": -0.11, "H74": 0.11}, "homo_lumo_gap_eV": {"r²SCAN+rVV10": 7.79, "HSE06-D3(BJ)": 8.3}}, {"state": "the path's start", "is": "a minimum", "energy_eV": -0.14, "lengths_Å": {"Ge46–Cl73": 4.32, "Ge40–H74": 3.65, "Cl73–H74": 1.29, "Ge46–Ge40": 2.44}, "stiff_vibrations_per_cm": [1969, 2079, 2083, 2799], "bonded_neighbours_Å": {"Ge40": "Ge46 2.44, Ge50 2.44, Ge49 2.44, Ge31 2.44", "Ge46": "H64 1.56, Ge39 2.44, Ge37 2.44, Ge40 2.44", "Cl73": "H74 1.29", "H74": "Cl73 1.29"}, "hirshfeld_charges_e": {"Ge40": 0.0, "Ge46": 0.05, "Cl73": -0.1, "H74": 0.08}, "gap_eV": {"r²SCAN+rVV10": 1.48, "HSE06-D3(BJ)": 1.82}, "dipole_e_Å": -0.19}, {"state": "the saddle", "is": "a saddle", "energy_eV": 1.62, "lengths_Å": {"Ge46–Cl73": 3.01, "Ge40–H74": 1.75, "Cl73–H74": 2.07, "Ge46–Ge40": 2.95}, "angles_deg": {"H74–Cl73–Ge46": 34, "Ge40–Ge46–Cl73": 73, "Cl73–H74–Ge40": 138, "Ge46–Ge40–H74": 32}, "imaginary_wavenumber_per_cm": 359, "stiff_vibrations_per_cm": [1372, 2087, 2098, 2143], "bonded_neighbours_Å": {"Ge40": "H74 1.75, Ge50 2.42, Ge49 2.45, Ge31 2.48, Ge46 2.95", "Ge46": "H64 1.53, H74 1.73, Ge39 2.42, Ge37 2.42, Ge40 2.95", "Cl73": "none", "H74": "Ge46 1.73, Ge40 1.75"}, "hirshfeld_charges_e": {"Ge40": 0.08, "Ge46": 0.14, "Cl73": -0.3, "H74": -0.04}, "gap_eV": {"r²SCAN+rVV10": 1.3, "HSE06-D3(BJ)": 1.67}, "dipole_e_Å": -0.5}, {"state": "the path's end", "is": "a minimum", "energy_eV": 0.35, "lengths_Å": {"Ge46–Cl73": 2.2, "Ge40–H74": 1.53, "Cl73–H74": 2.81, "Ge46–Ge40": 3.61}, "stiff_vibrations_per_cm": [2013, 2080, 2090, 2093], "bonded_neighbours_Å": {"Ge40": "H74 1.53, Ge31 2.40, Ge50 2.41, Ge49 2.41", "Ge46": "H64 1.55, Cl73 2.20, Ge37 2.45, Ge39 2.45", "Cl73": "Ge46 2.20", "H74": "Ge40 1.53"}, "hirshfeld_charges_e": {"Ge40": 0.04, "Ge46": 0.16, "Cl73": -0.13, "H74": -0.09}, "gap_eV": {"r²SCAN+rVV10": 1.54, "HSE06-D3(BJ)": 1.88}, "dipole_e_Å": -0.19}]}, "structures": {"about": "Positions in Å of the reacting groups and the atoms that hold them, with the vacuum along +z. The minima and saddles are r²SCAN+rVV10's. The slab is periodic in its plane, so two bonded atoms may be printed a cell apart.", "the path's start": "Ge31 6.00 8.08 11.62; Ge37 2.00 8.08 14.05; Ge39 4.01 4.60 14.05; Ge40 6.01 8.08 14.06; Ge46 4.00 6.92 14.80; Ge49 8.01 6.92 14.85; Ge50 6.00 10.39 14.85; H64 3.97 6.89 16.36; Cl73 5.89 8.01 18.53; H74 5.14 7.57 17.57", "the saddle": "Ge31 5.98 8.05 11.65; Ge37 2.02 8.15 13.97; Ge39 4.01 4.55 14.11; Ge40 6.17 8.15 14.13; Ge46 3.72 6.78 15.02; Ge49 8.15 6.94 14.94; Ge50 6.01 10.44 14.89; H64 3.29 6.84 16.49; Cl73 5.90 5.98 16.94; H74 5.37 7.18 15.34", "the path's end": "Ge31 6.08 8.13 11.52; Ge37 1.91 8.06 14.15; Ge39 3.94 4.53 14.15; Ge40 6.07 8.11 13.92; Ge46 3.24 6.48 15.46; Ge49 7.94 6.90 14.83; Ge50 5.95 10.34 14.83; H64 2.23 5.90 16.48; Cl73 4.68 7.32 16.91; H74 4.75 7.35 14.10"}, "run_times": ["search for the step's paths with the learned potential PET-MAD and D3(BJ) (74 atoms): 532 s on 16 vCPUs (Intel Xeon).", "starts for a second search with the learned potential PET-MAD and D3(BJ) (74 atoms): 140 s on 8 vCPUs (AMD EPYC).", "searches for saddles and their ends with a learned potential, and not DFT (74 atoms): 57 s on one shared H100.", "single points on a second search's paths with the learned potential PET-MAD and D3(BJ) (74 atoms): 26 s on 4 vCPUs (Intel Xeon).", "search for the lowest product with the learned potential PET-MAD and D3(BJ) (74 atoms): 209 s on 16 vCPUs (AMD EPYC).", "first guesses at the step's saddles with the learned potential PET-MAD and D3(BJ) (74 atoms): 202 s on 16 vCPUs (AMD EPYC).", "relaxations with a learned potential, and not DFT (74 atoms): 35 s on one shared H100.", "checks of the proposed structures with the learned potential PET-MAD and D3(BJ) (74 atoms): 23 s on 8 vCPUs (AMD EPYC).", "single points of a molecule or a capped cluster in HSE06-D3(BJ), ωB97M-V, r²SCAN+rVV10, in a triple-zeta basis, in PySCF, 4 runs (23 to 25 atoms): 204 to 358 s each on 16 vCPUs (AMD EPYC, Intel Xeon).", "single points of a molecule or a capped cluster in HSE06-D3(BJ), ωB97M-V, r²SCAN+rVV10, in a triple-zeta basis, in PySCF (2 atoms): 6 s on 8 vCPUs (AMD EPYC)."]}